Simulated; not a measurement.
{"formula": "PtSe2", "space_group": "P-3m1", "property": "the optical frequencies, with the atoms that move in each", "method": {"name": "lattice dynamics at Γ, starting from the crystal as relaxed in HSE06", "program": "our DFT code", "run_in": "HSE06", "as_run": ["Our DFT code calculated the vibrations at Γ by perturbation theory in HSE06, for the relaxed crystal."], "in_general": "The harmonic frequencies at the zone centre of the primitive cell are calculated in the ground state's own method and magnetic order, for a metal or an insulator. They leave out the longitudinal shift, anharmonicity and the rest of the zone, so they can't show that a crystal is stable. Against 15 or more crystals' measurements, r²SCAN's and HSE06's highest frequency was typically 2 or 3% off, more if soft. Our DFT code gives the force constants, or VASP the forces on displaced atoms, from which our own scripts take them. The scripts impose the crystal's symmetry and the acoustic sum rule, and find the modes."}, "notes": ["Our DFT code calculated the vibrations at Γ by perturbation theory in HSE06, for the relaxed crystal."], "caution": "Some of these results are doubtful; see the notes after them.", "structure": {"cell": {"a": 3.696, "c": 6.577}, "sites": [["Pt", "1a", 0, 0, 0], ["Se", "2d", "1/3", "2/3", 0.1978]], "relaxed_in": "HSE06", "starting_structure": "a measured one from the Crystallography Open Database"}, "values": {"lowest_optical_vibration_at_Γ_in_cm⁻¹": 189, "highest_vibration_at_Γ_without_the_longitudinal_shift_in_cm⁻¹": 243}, "notes_on_the_results": {"notes": ["Optical vibrations at Γ in cm⁻¹, each with the element that has the largest share of its kinetic energy: 189 (×2, 100% Se), 211 (100% Se), 232 (×2, 55% Se), 243 (55% Se). In a polar crystal these are the transverse frequencies.", "Each element's frequency in cm⁻¹, if one of its atoms moved in every primitive cell, all in step, with the other atoms held, as a root mean square over sites and directions: Pt 158 and Se 186. That leaves out the forces between an atom and its own copies, the nearest 3.7 Å away, so an atom that moved alone could be far faster. The root mean square of all the frequencies at Γ, with the three acoustic ones as zero, is 177 cm⁻¹."], "on_the_method": {"caveats": ["Its layers, chains or molecules are all but unbound in this functional, so its volume probably depends on where the relaxation stopped."]}}, "run_times": {"this_calculation": ["Our DFT code, HSE06 DFPT Γ-point phonons with their ground state (3 atoms, 375 k-points): 2.4 min on 32 vCPUs (AMD EPYC)."]}}